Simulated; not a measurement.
{"formula": "FrOsF6", "space_group": "R-3m", "property": "refractive index and optical absorption", "method": {"name": "r²SCAN by independent particles, moved to HSE06's gap, without excitons, local fields, phonons or spin–orbit coupling", "program": "dft", "known_error": "We have no test on magnets, and in our tests on 54 other crystals with direct gaps over 1.2 eV, it missed the refractive index measured below the gap by 3% on average."}, "notes": ["In a magnet one shift for all transitions is crude, and those within an ion's own shell, which colour many such crystals, are missing. If p, d or f levels of Os form a band edge, spin–orbit coupling mixes them, which can brighten a weak or forbidden transition, though not one that parity forbids.", "Spin–orbit coupling, which is left out, may change the gap and this spectrum.", "The onsets share the error of HSE06's gap. In our one test on a magnet of a 4d or 5d metal HSE06's gap was about 2 eV wider than the measured one, and in 44 magnetic insulators of 3d metals it missed by 0.7 eV on average.", "The remaining notes are on the crystal's structure and ground state.", "Nearly all the compounds of Fr from which the hull is built are copies of like elements' compounds, so a missing competing phase is likelier than usual.", "With spin–orbit coupling a gap in r²SCAN is usually too narrow, so it needn't be nearer the real one than the gap without.", "The magnetic orders were compared without spin–orbit coupling, which is strong on Os, and can change which is lowest.", "r²SCAN can choose the wrong magnetic order, or give one to a crystal that really has none."], "caution": "The crystal's structure or ground state is in some doubt; see the notes after the results.", "structure": {"cell": {"a": 8.15, "c": 8.196}, "sites": [["Fr", "3a", 0, 0, 0], ["Os", "3b", 0, 0, 0.5], ["F", "18h", 0.1083, 0.8917, 0.6355]], "relaxed_in": "r²SCAN", "starting_structure": "a guess, made by putting other elements into another crystal's structure, with its cell estimated from like compounds, by learned potentials and a fit to DFT's volumes"}, "values": {"refractive_index_at_long_wavelengths": 1.56, "electronic_permittivity": 2.44, "refractive_index_at_589_nm": 1.58, "refractive_index_at_589_nm_by_polarisation": {"across c": 1.58, "along c": 1.59}, "birefringence_at_long_wavelengths": 0.013, "birefringence_at_589_nm": 0.013, "abbe_number": 45, "onset_of_direct_absorption_at_1_per_μm_eV": 3.84, "onset_above_band_gap_eV": 0.01, "onset_of_direct_absorption_at_10_per_μm_eV": 6.58, "direct_absorption_at_589_nm_per_μm": 0, "efficiency_of_an_ideal_solar_cell_0.5_μm_thick_by_direct_absorption_percent": 0.1}, "ground_state": {"method": "r²SCAN", "program": "dft", "energy_above_hull_meV_per_atom": 0, "magnetic_order": "antiferromagnetic"}, "notes_on_the_results": {"notes": ["Every transition is moved up by 1.54 eV, which makes the least direct gap 3.84 eV, as in HSE06. That is also its band gap, to within 0.02 eV.", "The transition across r²SCAN's least direct gap is forbidden or nearly so: its Kane energy 2|p|²/m is under 0.01 eV. No transition at that point up to 3.0 eV higher has a mean Kane energy of 1 eV.", "Up to 11 eV, the mean ε₂, smoothed by 0.1 eV, has peaks of 7.0 at 6.9 eV, 0.44 at 7.8 eV, 2.9 at 9.9 eV and 3.3 at 10.8 eV.", "The remaining notes are on the crystal's structure and ground state.", "Without a U, the gap in r²SCAN of a compound with moments on an open d shell can be several times too narrow."]}, "run_times": {"this_property": ["HSE06 single point with band energies (16 atoms, 3×3×3 k-mesh, bands at 4 k-points, spin-polarised): 31 s on 32 vCPUs (Intel Xeon).", "r²SCAN single point with independent-particle optics, 2 runs (16 atoms, 5×5×5 k-mesh, spin-polarised): 19 s (1 k-point for the optics, 36 empty bands) and 4.2 min (71 empty bands, k·p interpolation between the k-points) on 16 vCPUs (Intel Xeon).", "Together these used 88 vCPU-minutes."]}}